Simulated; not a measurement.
{"formula": "Ca3Cu2Ag4", "space_group": "C2/m", "property": "plasma frequency and Fermi velocity", "method": {"name": "r²SCAN", "program": "The DFT code and BoltzTraP2 26.3.1", "known_error": "In our tests on 28 metals, its plasma frequencies missed the measured ones by 13% in the median and were mostly too high, most of all in the magnets Fe and FeSn, at 1.7 and 2.6 times the measured."}, "notes": ["BoltzTraP2 interpolated the bands from 2286 irreducible k-points. The sums over the Fermi surface are at 300 K, without spin–orbit coupling. The plasma frequency is Drude's, unscreened. All electrons are taken to have one mean free path λ, which isn't calculated. Correlations that make electrons heavier are left out."], "structure": {"cell": {"a": 10.652, "b": 4.488, "c": 8.86, "beta": 113.06}, "sites": [["Ca", "2a", 0, 0, 0], ["Ca", "4i", 0.317, 0, 0.3591], ["Cu", "4i", 0.4176, 0, 0.7422], ["Ag", "4i", 0.0198, 0, 0.3548], ["Ag", "4i", 0.2716, 0, 0.9199]], "relaxed_in": "r²SCAN", "starting_structure": "a calculated one from the Alexandria database"}, "values": {"plasma_frequency_eV": 4.88, "rms_fermi_velocity_1e5_m_per_s": 7.59, "resistivity_times_mean_free_path_1e-16_ohm_m2": 16.4, "lowest_plasma_frequency_eV": 3.78, "highest_plasma_frequency_eV": 5.38, "resistivity_times_mean_free_path_along_best_axis_1e-16_ohm_m2": 13.7, "resistivity_times_mean_free_path_along_worst_axis_1e-16_ohm_m2": 25.0}, "ground_state": {"method": "r²SCAN", "program": "dft", "energy_above_hull_meV_per_atom": 67, "magnetic_order": "none"}, "notes_on_the_results": {"notes": ["The plasma frequency is 5.38 eV along b, 5.30 at 5° from [10−1] and 3.78 at 6° from [101], with a root mean square of 4.88. On their own k-mesh, these sums have 0.34 states per eV and atom at the Fermi level.", "The resistivity times λ is 13.7 × 10⁻¹⁶ Ω m² along b, 14.2 at 5° from [10−1] and 25.0 at 7° from [101], with a harmonic mean of 16.4."]}, "run_times": {"this_property": ["r²SCAN single point with band energies, 9 runs (9 atoms, 240 k-points): from 13 s (bands at 134 k-points) to 32 s (bands at 850 k-points) on 16 vCPUs (AMD EPYC), summing to 3.6 min.", "BoltzTraP2, band interpolation and Boltzmann transport, 4 runs (9 atoms, 6 bands): from 8 s (134 irreducible k-points) to 23 s (2,286 irreducible k-points) on 4 vCPUs (AMD EPYC), summing to 54 s.", "Together these used 62 vCPU-minutes."]}}